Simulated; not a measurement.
{"formula": "Ga2GeS", "space_group": "I-42d", "property": "band gap", "method": {"name": "HSE06, without phonons or spin–orbit coupling, but for the values that name the coupling", "program": "dft", "known_error": "In our tests on 150 semiconductors to which it gave 1 to 4 eV, HSE06 missed the measured gap by 0.3 eV on average, and was up to about 1 eV too narrow in ionic ones."}, "values": {"band_gap_eV": 1.57, "gap_type": "direct", "valence_top_at": "Γ", "conduction_bottom_at": "Γ", "least_direct_gap_eV": 1.57, "band_gap_with_spin_orbit_eV": 1.55}, "structure": {"cell": {"a": 5.581, "c": 11.332}, "sites": [["Ga", "8d", 0.2439, 0.25, 0.125], ["Ge", "4a", 0, 0, 0], ["S", "4b", 0, 0, 0.5]], "relaxed_in": "r²SCAN", "starting_structure": "a calculated one from the Alexandria database"}, "ground_state": {"method": "r²SCAN", "program": "dft", "energy_above_hull_meV_per_atom": 11, "band_gap_eV": 1.18, "magnetic_order": "none"}, "notes_on_the_results": {"notes": ["The gap with spin–orbit coupling is HSE06's, less the 0.02 eV that the coupling takes from the gap in r²SCAN on this structure."]}, "run_times": {"this_property": ["HSE06 single point with band energies (8 atoms, 75 k-points, bands at 3 k-points): 48 s on 16 vCPUs (AMD EPYC).", "r²SCAN+SOC single point with band energies (8 atoms, 75 k-points, with a search for the band edges): 41 s on 16 vCPUs (AMD EPYC).", "Together these used 24 vCPU-minutes.", "Of these, the runs added for a study of the band edges with spin–orbit coupling used 11 vCPU-minutes."]}}